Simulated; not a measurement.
{"formula": "La8SiSb5", "space_group": "I-4", "property": "orbital make-up of the electronic states", "method": {"name": "r²SCAN+rVV10, with Löwdin's projections of the states", "program": "our DFT code", "known_error": "In our tests on 61 crystals, our DFT code and VASP agreed within 0.05 eV on a centre and 1 point on a share nine times in ten, but another choice of orbitals often changes a share by 10 to 60% of itself, and typically moves a centre by 0.1 eV, or by 0.3 for an early metal's d and 0.7 for a metal's p."}, "notes": ["Our DFT code projects the states on free atoms' orbitals, made orthogonal by Löwdin's method, and our own script averages over energy, so counts and shares are approximate.", "A shell's centre is the mean energy of the middle 80% of its filled states, over all its element's atoms, and its marks are the means around their 10% and 90% points. Its count includes its share of the bonds, so a formally empty shell has one too.", "Energies are from the Fermi level, and states are counted down to −12 eV, or −17 for La 5d, Si 3p, Sb 5s and Sb 5p. A shell may have gaps between its marks, so its centre is a mean and needn't be a level. Weight in a distant band can pull a mark far out, and the centre too.", "Densities of states are of both spins, and are converged to about 5%, except beside narrow peaks and in dips. Those at the Fermi level are averaged over about 0.1 eV, so beside a steep edge they take in its tail.", "The rest of the states lies in shells that aren't named, such as most elements' outer s, or in no orbital, as between the atoms. Most metals' empty p shells aren't projected on, so their neighbours' counts and shares take in part of that weight.", "The d shell of La is wide enough to take in part of the neighbours' states, so its weight in the filled states and at the Fermi level can be too high.", "The f shell of La is empty in the free atom, so its count is mixed in from other states, and its weight in the filled states and at the Fermi level depends much on the projection.", "These states are calculated without spin–orbit coupling, which would split Sb 5p."], "values": {"filled_shells": {"La 5d": {"electrons_per_atom": 2.2, "centre_eV": -2.05, "lower_mark_eV": null, "upper_mark_eV": -0.1}, "La 4f": {"electrons_per_atom": 0.1, "centre_eV": -1.67, "lower_mark_eV": -4.2, "upper_mark_eV": -0.1}, "Si 3p": {"electrons_per_atom": 3.0, "centre_eV": -1.58, "lower_mark_eV": -2.7, "upper_mark_eV": -1.2}, "Sb 5s": {"electrons_per_atom": 1.5, "centre_eV": -9.27, "lower_mark_eV": -9.5, "upper_mark_eV": -8.9}, "Sb 5p": {"electrons_per_atom": 3.6, "centre_eV": -2.55, "lower_mark_eV": -3.5, "upper_mark_eV": -1.6}}, "states_at_the_fermi_level_per_eV_per_atom": 1.08, "mean_states_per_eV_per_atom_in_ranges_from_the_fermi_level": {"−1.5 to 0 eV": 0.46, "−0.3 to 0 eV": 1.09, "0 to 0.3 eV": 1.0, "0 to 1.5 eV": 1.13}, "shares_at_the_fermi_level_percent": {"La 5d": 80, "La 4f": 7, "Sb 5p": 5, "Si 3p": 2, "the rest": 6}, "states_at_the_fermi_level_per_eV_per_atom_of_its_element": {"La 5d": 1.5, "La 4f": 0.14, "Si 3p": 0.23, "Sb 5s": 0.01, "Sb 5p": 0.16}}, "structure": {"cell": {"a": 9.59, "c": 9.663}, "sites": [["La", "8g", 0.0699, 0.1768, 0.299], ["La", "8g", 0.0707, 0.3068, 0.9486], ["Si", "2a", 0, 0, 0], ["Sb", "2c", 0, 0.5, 0.25], ["Sb", "8g", 0.1204, 0.2519, 0.6229]], "relaxed_in": "r²SCAN+rVV10", "starting_structure": "a calculated one from the Alexandria database"}, "ground_state": {"method": "r²SCAN+rVV10", "program": "our DFT code", "energy_above_hull_meV_per_atom": 12, "magnetic_order": "none"}, "notes_on_the_results": {"notes": ["Part of La 5d lies far down, among the s bands, which pull its lower mark down to −6.3 eV, so that isn't given as a value.", "Within 1.5 eV of the Fermi level the density of states, per eV and atom and averaged over about 0.1 eV, is highest (2.82) at the upper end of that range. Unaveraged, it is under 0.002, as in a gap or a very light band, from about −0.88 to −0.58 eV."]}, "run_times": {"this_property": ["Our DFT code, r²SCAN+rVV10 single point with density of states (14 atoms, 6×6×6 k-mesh, 10×10×10 k-mesh for the density of states): 2.8 min on 16 vCPUs (AMD EPYC)."]}}